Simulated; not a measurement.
{"formula": "Ti4Se5S", "space_group": "C2/m", "property": "relaxed structure and formation energy", "method": {"name": "r²SCAN", "program": "dft", "known_error": "On compounds other than oxides and halides in our tests, it missed measured formation enthalpies by 0.06 eV per atom and volumes by 1.6% on average. Its competing phases and elements may have used any of our builds. Put on one zero, their energies agreed within 0.13 meV per atom in nine of ten, but about one magnetic run in fifty ended in another state."}, "notes": ["A learned potential took the relaxation's first steps, and DFT finished it. No distortion of lower symmetry was looked for, except any that an order of spins or orbitals brings, so the crystal may be unstable against one.", "The hull is built from a list of measured and predicted phases of these elements, in the same method. Most of those were relaxed by a learned potential and then loosely by DFT, which in a few left the potential's cell as it was.", "In our tests the cohesive energies of 22 transition metals missed by 0.4 eV per atom on average, and a compound carries its elements' errors in proportion.", "The states at the Fermi level are averaged over about 0.1 eV.", "A label such as Ti1 counts that element's sites, in the structure's order.", "Our list of phases has no other structure of this formula, so none was compared."], "values": {"formation_energy_eV_per_atom": -1.322, "energy_above_hull_meV_per_atom": 95, "cohesive_energy_eV_per_atom": 4.75, "band_gap_eV": 0.0, "states_at_fermi_level_per_eV_per_atom": 0.4, "unenhanced_sommerfeld_coefficient_mJ_per_K2_per_mol_of_atoms": 0.95, "density_g_per_cm3": 5.21, "volume_Å3_per_atom": 19.72, "magnetic_order": "none", "dimensions_of_bonding": 3, "is_polar": false, "nearest_neighbours_Å": {"Ti–S": 2.37, "Ti–Se": 2.53}, "neighbours": {"Ti1": "1 S at 2.37 Å and 5 Se (2 at 2.53, 2 at 2.58 and 1 at 2.70 Å) [TiSSe₅ octahedron, angles 85 to 95°]", "Ti2": "2 S at 2.43 Å and 4 Se (1 at 2.53 and 3 at 2.64 Å) [TiS₂Se₄ octahedron, angles 84 to 94°]", "Se1": "4 Ti at 2.64 Å", "Se2": "4 Ti (2 at 2.58, 1 at 2.64 and 1 at 2.70 Å)", "Se3": "3 Ti at 2.53 Å", "S": "6 Ti (2 at 2.37 and 4 at 2.43 Å)"}, "shortest_distances_of_other_pairs_Å": {"Ti–Ti": 3.31}, "lowest_mixture_of_other_formulas": [{"formula": "Ti3Se3S", "space_group": "P6_3/m", "share_of_atoms": 0.607, "formation_energy_eV_per_atom": -1.468, "structure_is_from": "our own calculations"}, {"formula": "Ti13Se24", "space_group": "P-1", "share_of_atoms": 0.37, "formation_energy_eV_per_atom": -1.317, "structure_is_by_analogy": true}, {"formula": "Ti3S4", "space_group": "P6_3/m", "share_of_atoms": 0.023, "formation_energy_eV_per_atom": -1.663, "structure_is_by_analogy": true}], "energy_above_that_mixture_meV_per_atom": 95}, "structure": {"cell": {"a": 15.746, "b": 3.55, "c": 7.215, "beta": 102.02}, "sites": [["Ti", "4i", 0.1538, 0, 0.5762], ["Ti", "4i", 0.5001, 0, 0.7291], ["Se", "2a", 0, 0, 0], ["Se", "4i", 0.3292, 0, 0.6724], ["Se", "4i", 0.3362, 0, 0.1695], ["S", "2c", 0, 0, 0.5]], "relaxed_in": "r²SCAN", "before_relaxation": {"source": "a calculated one from the Alexandria database", "space_group": "C2/m", "cell": {"a": 15.747, "b": 3.547, "c": 7.24, "beta": 101.74}, "sites": [["Ti", "4i", 0.1544, 0, 0.5733], ["Ti", "4i", 0.4997, 0, 0.7273], ["Se", "2a", 0, 0, 0], ["Se", "4i", 0.3285, 0, 0.6779], ["Se", "4i", 0.3362, 0, 0.1701], ["S", "2c", 0, 0, 0.5]]}}, "notes_on_the_results": {"notes": ["Through its 5 Se and 1 S, Ti1 shares edges with 8 Ti, and corners with 2 Ti (Ti–S/Se–Ti 174 to 180°). Through its 4 Se and 2 S, Ti2 shares edges with 8 Ti, and corners with 5 Ti (Ti–S/Se–Ti 174 to 180°).", "The formation energy is relative to ω-Ti (lower in r²SCAN than its usual form), trigonal Se and orthorhombic S₈.", "No lower state came from starting with parallel spins."]}, "run_times": {"relaxation_and_ground_state": ["The learned potential PET-MAD, first guess at the structure, which DFT may not use (10 atoms): 13 s on 4 vCPUs (AMD EPYC).", "r²SCAN single point, 2 runs (10 atoms): 20 s (240 k-points, light settings) and 21 s (60 k-points, spin-polarised) on 4 vCPUs (AMD EPYC).", "r²SCAN single point, 3 runs (10 atoms): from 10 s (240 k-points, spin-polarised, light settings) to 13 s (540 k-points) on 16 vCPUs (AMD EPYC), summing to 35 s.", "r²SCAN relaxation (10 atoms, 192 k-points, 6 steps): 16 s on 16 vCPUs (AMD EPYC).", "r²SCAN single point with band energies (10 atoms, 240 k-points, bands at 341 k-points): 17 s on 16 vCPUs (AMD EPYC).", "Together these used 22 vCPU-minutes."]}}